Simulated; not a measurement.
{"formula": "LiRuO2", "space_group": "Pnnm", "property": "a calculation that gave no result", "of": {"calculation": "magnetocrystalline anisotropy", "settings": {"functional": "r2SCAN", "self-consistent": false}}, "method": {"name": "magnetocrystalline anisotropy, for the crystal as relaxed in r²SCAN", "program": "dft"}, "notes": ["The remaining notes are on the crystal's structure and ground state.", "Without a U, r²SCAN can turn an insulating oxide or halide with moments into a metal.", "r²SCAN can give a metal moments that are too large, or that the real one lacks, and can choose the wrong order."], "caution": "The crystal's structure or ground state is in some doubt; see the notes after the results.", "structure": {"cell": {"a": 4.978, "b": 5.083, "c": 2.743}, "sites": [["Li", "2a", 0, 0, 0], ["Ru", "2c", 0, 0.5, 0], ["O", "4g", 0.3297, 0.2516, 0]], "relaxed_in": "r²SCAN", "starting_structure": "a calculated one from the Materials Project"}, "ground_state": {"method": "r²SCAN", "program": "dft", "energy_above_hull_meV_per_atom": 93, "magnetic_order": "ferromagnetic", "kind_of_order_is_decided_in_this_method": false}, "notes_on_the_results": {"notes": ["The anisotropy is not settled, since the spins' response to spin–orbit coupling could not be solved.", "The remaining notes are on the crystal's structure and ground state.", "The magnetic order is undecided, since the lowest states are too close to rank with confidence."]}, "run_times": {"this_calculation": ["r²SCAN single point with force-theorem magnetic anisotropy, stopped by an error (8 atoms, 576 k-points, spin-polarised): 34 s on 16 vCPUs (AMD EPYC)."]}}